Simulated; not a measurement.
{"formula": "LaMg5", "space_group": "P6/mmm", "property": "orbital make-up of the electronic states", "method": {"name": "r²SCAN, with Löwdin's projections of the states", "program": "our DFT code", "known_error": "In our tests on 61 crystals, our DFT code and VASP agreed within 0.05 eV on a centre and 1 point on a share nine times in ten, but another choice of orbitals often changes a share by 10 to 60% of itself, and typically moves a centre by 0.1 eV, or by 0.3 for an early metal's d and 0.7 for a metal's p."}, "notes": ["Our DFT code projects the states on free atoms' orbitals, made orthogonal by Löwdin's method, and our own script averages over energy, so counts and shares are approximate.", "A shell's centre is the mean energy of the middle 80% of its filled states, over all its element's atoms, and its marks are the means around their 10% and 90% points. Its count includes its share of the bonds, so a formally empty shell has one too.", "Energies are from the Fermi level, and states are counted down to −12 eV, or −17 for La 5d. A shell may have gaps between its marks, so its centre is a mean and needn't be a level. Weight in a distant band can pull a mark far out, and the centre too.", "Densities of states are of both spins, and are converged to about 5%, except beside narrow peaks and in dips. Those at the Fermi level are averaged over about 0.1 eV, so beside a steep edge they take in its tail.", "The d shell of La is wide enough to take in part of the neighbours' states, so its weight in the filled states and at the Fermi level can be too high.", "The f shell of La is empty in the free atom, so its count is mixed in from other states, and its weight in the filled states and at the Fermi level depends much on the projection."], "caution": "Some of these results are doubtful; see the notes after them.", "values": {"filled_shells": {"La 5d": {"electrons_per_atom": 2.9, "centre_eV": -1.23, "lower_mark_eV": -3.4, "upper_mark_eV": -0.2}, "La 4f": {"electrons_per_atom": 0.1, "centre_eV": -0.8, "lower_mark_eV": -2.4, "upper_mark_eV": -0.1}}, "states_at_the_fermi_level_per_eV_per_atom": 0.52, "mean_states_per_eV_per_atom_in_ranges_from_the_fermi_level": {"−1.5 to 0 eV": 0.56, "−0.3 to 0 eV": 0.56, "0 to 0.3 eV": 0.51, "0 to 1.5 eV": 0.91}, "shares_at_the_fermi_level_percent": {"La 5d": 42, "La 4f": 3, "the rest": 55}, "states_at_the_fermi_level_per_eV_per_atom_of_its_element": {"La 5d": 1.31, "La 4f": 0.1}}, "structure": {"cell": {"a": 6.056, "c": 4.962}, "sites": [["La", "1a", 0, 0, 0], ["Mg", "2c", "1/3", "2/3", 0], ["Mg", "3g", 0.5, 0, 0.5]], "relaxed_in": "r²SCAN", "starting_structure": "a calculated one from the Open Quantum Materials Database"}, "ground_state": {"method": "r²SCAN", "program": "our DFT code", "energy_above_hull_meV_per_atom": 35, "magnetic_order": "none"}, "notes_on_the_results": {"notes": ["Within 1.5 eV of the Fermi level the density of states, per eV and atom and averaged over about 0.1 eV, is highest (5.27) at the upper end of that range. Within 1.5 eV of the Fermi level it is lowest (0.43) at −1.05 eV.", "The rest of the states lies in shells that aren't named, such as most elements' outer s, or in no orbital, as between the atoms. At the Fermi level it is so large that the named shells are a poor description. Most metals' empty p shells aren't projected on, so their neighbours' counts and shares take in part of that weight.", "The remaining notes are on the crystal's structure and ground state.", "The crystal's relaxation began in space group P-62m with 6 atoms in the primitive cell, and ended within 0.03 Å of the higher symmetry of space group P6/mmm."]}, "run_times": {"this_property": ["Our DFT code, r²SCAN single point with density of states (6 atoms, 7×7×7 k-mesh, 13×13×13 k-mesh for the density of states): 27 s on 4 vCPUs (Intel Xeon)."]}}